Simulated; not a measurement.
{"formula": "CaCu5", "space_group": "R32", "property": "optical response and colour of a metal", "method": {"name": "r²SCAN", "program": "dft", "known_error": "In our tests on 21 metals, its reflectance near 633 nm missed the measured one by 4 percentage points in the median, but by 19 to 28 in copper, TiN and AuAl₂, and in an earlier test by 38 in VN."}, "notes": ["The spectrum is that of independent particles, without local fields or spin–orbit coupling. The free electrons' damping isn't calculated, but taken as 0.1 eV. The transitions between bands are smeared by 0.1 eV, and their lifetimes, which would smooth peaks and dips, are left out.", "A reflectance is a flat surface's at normal incidence, and the colour is that of its mirror reflection in daylight. They and ε are means over polarisations. The film is free-standing and has that mean ε, and the sunlight is AM1.5G. The sphere is far smaller than the wavelength, and a value for a range is a mean over photon energy. The dip is the lowest clear local minimum from 390 to 750 nm, and its place is only rough.", "r²SCAN puts the filled d bands of Cu too high, so any transitions from them begin too low, in a true metal by some tenths of an eV.", "The lowest plasmon is taken as the first energy at which ε₁ rises through zero with an ε₂ under 2, or under 5 if that zero is sharp. The strongest peak of energy loss can lie far higher. Over 8 eV ε₁ often grazes zero, so the plasmon can be many eV wide, and another zero could have counted. Its energy hasn't been tested against measurement."], "caution": "The crystal's structure or ground state is in some doubt; see the notes after the results.", "values": {"unscreened_plasma_energy_of_free_electrons_eV": 4.6, "least_unscreened_plasma_energy_over_polarisations_eV": 3.95, "polarisation_of_plasmon_and_onset": "across c", "lowest_plasmon_eV": 9.87, "interband_onset_eV": null, "reflectance_percent": {"450 nm": 50, "550 nm": 49, "633 nm": 56, "650 nm": 59}, "permittivity_at_633_nm": {"ε1": -6.0, "ε2": 9.8}, "dip_in_reflectance": {"wavelength_nm": 500, "reflectance_percent": 48}, "interband_ε2": {"0.5 eV": 90, "0.75 eV": 53, "1 eV": 53, "1.25 eV": 26, "1.5 eV": 16, "2 eV": 9.5, "3 eV": 12, "5 eV": 5.5}, "plasmonic_quality_−ε1/ε2_at_633_nm": 0.61, "colour_CIELAB": {"L*": 76, "a*": 5, "b*": 0, "C*": 5}, "sunlight_absorbed_by_an_opaque_piece_percent": 35, "daylight_through_a_10_nm_film_percent": 38, "width_of_hyperbolic_range_eV": 0.0, "absorption_of_a_small_sphere_in_water_um2_per_um3": {"400 to 700 nm": 21, "700 to 1350 nm": 4.8}, "mean_interband_ε2_from_800_to_2500_nm": 44}, "structure": {"cell": {"a": 4.762, "c": 12.947}, "sites": [["Ca", "3a", 0, 0, 0], ["Cu", "6c", 0, 0, 0.3179], ["Cu", "9e", 0.2954, 0, 0.5]], "relaxed_in": "r²SCAN", "starting_structure": "a guess, made by putting other elements into a known structure and scaling its cell"}, "ground_state": {"method": "r²SCAN", "program": "dft", "energy_above_hull_meV_per_atom": 265, "magnetic_order": "none"}, "notes_on_the_results": {"notes": ["The free electrons' plasma energy is 4.60 eV (4.9 across c and 4.0 along c). The plasmon is given for light polarised across c, where the crystal conducts best. With the transitions between bands, the lowest plasmon lies at 9.87 eV, where that polarisation's ε₁ rises through zero and ε₂, with the free electrons' part, is 1.4.", "Up to 8 eV, the mean ε₂ of the transitions between bands has a local peak of 14 at 2.7 eV. For light polarised across c, the ε₂ of the transitions between bands is already over 1 at 0.3 eV, the lowest energy that is looked at, so no onset is given. A clear window, in which it stays under 1 just above the plasmon, is looked for only where the plasmon lies under 5 eV.", "At 633 nm, by axis, ε is −8.6 + 11i across c and −0.61 + 8.2i along c. Depending on the polarisation, it reflects 64% across c and 40% along c, a contrast of 24 points.", "The absorption of a small sphere of it in water has no strong, clear peak between 0.5 and 5 eV, but rises to 83 μm² per μm³ by 5 eV. The sphere's plasmon needs ε₁ near −3.5 and a small ε₂.", "From 1.99 eV to 2.64 eV, ε₁ is negative for one polarisation and positive for another. But to count as hyperbolic it has to be larger in size than ε₂ in both, and no such range is 0.05 eV wide. Within that stretch it comes nearest at 2.24 eV, where ε is −4.7 + 9.8i across c and 5.5 + 11i along c.", "The remaining notes are on the crystal's structure and ground state.", "The crystal lies 265 meV per atom above another structure of this formula, one from the Materials Project in space group P6/mmm."]}, "run_times": {"this_property": ["r²SCAN single point with independent-particle optics (6 atoms, 9×9×9 k-mesh, 86 bands, k·p interpolation between the k-points): 1.9 min on 4 vCPUs (Intel Xeon)."]}}